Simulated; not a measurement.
{"formula": "Sr8PtSi2O14", "space_group": "C2", "property": "point defect", "of": {"defect": "Pm on Sr's site", "site": ["Sr", "4c", 0.0225, 0, 0.8007]}, "method": {"name": "r²SCAN supercell at one k-point, searched from several starting structures in PBEsol, corrected for its size, and set against HSE06's band edges, with the 4f electrons of Pm held in the core, as many as Pm³⁺ has", "program": "VASP 6.6.1, with our DFT code for the band edges and the permittivity, and pydefect 0.10.1 for the correction", "known_error": "This sort of defect wasn't checked systematically, but donors' levels deeper than 0.1 eV were 0.4 eV from measured ones on average, and anion vacancies' 0.6 eV; any level at which the 4f shell of Pm gains or loses an electron is missing, and so is any charge that needs one; formation energies were 0.5 eV off for Schottky and Frenkel pairs, nearly all in halides, and a like calculation of neutral oxygen vacancies was 0.8 eV off."}, "notes": ["The band edges are HSE06's, by our DFT code, 4.0 eV apart. Aligned by the mean electrostatic potential, HSE06's valence-band top lies 0.89 eV below r²SCAN's, and its conduction-band bottom 0.47 eV above r²SCAN's, whose gap is 2.67 eV with the supercell's settings. These values leave out spin–orbit coupling, which narrows the ground state's gap by 0.10 eV. Unless it is said below, a deep level stays put while those edges move, so its depth changes by that edge's shift.", "This Pm has its usual valence at a charge of +1, so at −1 the last electrons may be trapped on the host's atoms beside it. Only the nearest neighbours are listed, so longer bonds may be left out.", "The remaining notes are on the crystal's structure and ground state.", "In our tests on compounds of Rh, Ir, Pd, Pt or Au with oxygen or a halogen, the gap in r²SCAN was typically 30 to 50% narrower than HSE06's, which may itself be too wide."], "caution": "Some of these results are doubtful; see the notes after them.", "values": {"stable_charges": null, "transition_levels": null, "formation_energy_with_fermi_level_at_valence_band_top_eV": null, "formation_energy_with_fermi_level_in_mid_gap_eV": null}, "structure": {"cell": {"a": 18.93, "b": 5.729, "c": 7.183, "beta": 110.54}, "sites": [["Sr", "4c", 0.0225, 0, 0.8007], ["Sr", "4c", 0.0924, 0.4808, 0.4596], ["Sr", "4c", 0.167, 0.5014, 0.9956], ["Sr", "4c", 0.1852, 0.9958, 0.292], ["Pt", "2a", 0, 0.5003, 0], ["Si", "4c", 0.1712, 0.9787, 0.7063], ["O", "4c", 0.0383, 0.5033, 0.7598], ["O", "4c", 0.0802, 0.261, 0.1414], ["O", "4c", 0.0799, 0.7381, 0.1406], ["O", "4c", 0.0874, 0.0205, 0.541], ["O", "4c", 0.1737, 0.0283, 0.9315], ["O", "4c", 0.1974, 0.7086, 0.6965], ["O", "4c", 0.2302, 0.1551, 0.6565]], "relaxed_in": "r²SCAN", "starting_structure": "a calculated one from the Materials Project"}, "ground_state": {"method": "r²SCAN", "program": "our DFT code", "energy_above_hull_meV_per_atom": 3, "magnetic_order": "none"}, "notes_on_the_results": {"notes": ["Charges from +1 to −1 were calculated, in a supercell of 100 atoms whose images lie 10.1 Å apart. There, at one mean-value k-point, away from Γ, VASP relaxed 14 defect structures with PBEsol, and then, with r²SCAN, the best at each charge that the defect held. A relaxation stops, often at its first step in the second functional, once it is predicted to gain under 4 meV more in the first or 8 meV in the second, and that gain is counted. One that runs out of steps may have up to 50 meV left. The size correction (after Kumagai and Oba) uses a static permittivity of 12.1 to 19.3 by axis. Of three sites it is on the one that is lowest at a charge of +1, by 0.09 and 0.25 eV in PBEsol. Its other charges were started only there, and on another site its levels may differ. Of the four sites that Sr has, only three were calculated.", "The defect's levels aren't settled, since at a charge of −1 a run didn't finish or didn't settle.", "The study goes on without counting those runs of the defect, so none of the numbers below is settled. As the Fermi level rises through the gap, the defect's charge goes from +1 to −1. (+1/−1) lies 2.42 eV above the valence-band top and 1.62 eV below the conduction-band bottom. It takes more than one electron at once, but there the charge 0 lies 0.07 eV higher, so near that a negative U isn't shown. A missing state could only deepen the donor level.", "At a charge of +1, it has 9 O at 2.46 to 2.66 Å and 1 Si at 3.09 Å, where Sr had 9 O at 2.57 to 2.92 Å and 1 Si at 3.12 Å. At a charge of −1, it has 9 O at 2.31 to 2.82 Å and 1 Si at 3.09 Å, where Sr had 9 O at 2.57 to 2.92 Å and 1 Si at 3.12 Å, and 2 O atoms have moved 0.8 to 1.0 Å off their sites.", "Formation energy, not settled: 0.93 eV with the Fermi level in mid-gap (−1.08 eV at the valence-band top and −0.28 eV at the conduction-band bottom), under the conditions of growth that favour the defect most, with chemical potentials, counted from the elements at 0 K, of −6.51 eV for Pm and −4.17 eV for Sr, in equilibrium with elemental Pt, solid Sr₄PtO₆ from the Materials Project and solid Pm₂O₃ from the Materials Project. Where the energy is below zero, the defect would form until it had moved the Fermi level. These energies put the crystal 3 meV per atom above its competing phases of other formulas, which is within the functional's error, so it is taken as level with them, which narrows the chemical potentials' range or fixes them.", "At a charge of −1 the defect can capture a hole from the valence-band top, which frees 2.34 eV. Its luminescence isn't settled, since its levels aren't, so these numbers are only for information. The atoms then move, by 4.8 amu^½ Å in mass-weighted distance, and give 1.23 eV to phonons, so the emission peaks at 1.11 eV. Of that relaxation, 0.32 eV is the correction for the cell's size, mostly for the ions' polarisation beyond it. The motion and its forces are only those within the cell. By the forces that set off that motion, the phonons' mean energy is 32 meV, and so the Huang–Rhys factor is 39. That makes the band 0.47 eV wide at half its height in the cold, and 0.63 eV at 300 K. The two states' parabolas cross 0.25 eV up, which is the classical barrier to capture without light. Any error in HSE06's gap passes into these energies. This capture is at the level (0/−1), 2.34 eV above the valence-band top and 1.69 eV below the conduction-band bottom. That isn't among the levels above, since the state at a charge of 0 misses being stable by 0.07 eV where it comes nearest. In that state, with one unpaired electron and 54% of the atoms' spin on one Pt, it has 9 O at 2.46 to 2.74 Å and 1 Si at 3.08 Å, where Sr had 9 O at 2.57 to 2.92 Å and 1 Si at 3.12 Å.", "At a charge of −1 at least one starting structure didn't settle, or rearranged the whole cell, and is left out. The 4f electrons of Pm are held in the core, so any band edge, level or trapping that they would bring is left out."]}, "run_times": {"this_property": ["Our DFT code, r²SCAN single point (25 atoms, 24 k-points): 17 s on 4 vCPUs (AMD EPYC).", "Our DFT code, HSE06 single point with band energies (25 atoms, 36 k-points, bands at 3 k-points): 3.5 min on 16 vCPUs (AMD EPYC).", "Our DFT code, r²SCAN single point with band energies (25 atoms, 48 k-points, bands at 4 k-points): 38 s on 4 vCPUs (AMD EPYC).", "Our DFT code, r²SCAN DFPT Γ-point phonons, permittivity and Born charges with their ground state (25 atoms, 48 k-points, further k-points of its own for the field's response): 2.1 min on 16 vCPUs (AMD EPYC).", "pydefect, finite-size charge corrections, 13 runs: 2 to 3 s each on 4 vCPUs, summing to 32 s.", "Its runs, timed or not, include those on the perfect crystal, and any on an element, but not those behind its hull of competing phases."]}}